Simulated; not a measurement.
{"formula": "TmPtSi", "space_group": "Pnma", "property": "Bader charges", "method": {"name": "r²SCAN, with Bader's analysis of the density", "program": "our DFT code", "known_error": "In our tests on ten compounds of lanthanides with 4f in the core, our DFT code's charge on the lanthanide was 0.03 to 0.08 e higher than VASP's, and no other element's differed by more."}, "notes": ["A Bader charge is not an oxidation state: in a salt it's usually smaller, and in an alloy it also counts how the atoms share the space.", "Our own script averages the atoms' charges, and gives any maximum of the density on a bond between two like atoms of a non-metal or metalloid to those atoms.", "Electrons between the atoms, as in an electride, count as an atom's unless the density has a maximum there.", "The values leave out spin–orbit coupling.", "The remaining notes are on the crystal's structure and ground state.", "A real form can lie above another if it is made at high pressure or temperature. DFT can also misrank two forms, as r²SCAN puts rutile above anatase, and hcp Co above bcc.", "Tm is calculated as trivalent, with its 4f electrons held in the core, so their moment and levels are left out. Its PAW file is pslibrary's, regenerated with an added f projector that was set by agreement with VASP.", "The ground state's values with spin–orbit coupling are our DFT code's without it, plus the changes that VASP finds in r²SCAN, since our DFT code can't add it with our PAW files that hold 4f electrons in the core."], "caution": "The crystal's structure or ground state is in some doubt; see the notes after the results.", "structure": {"cell": {"a": 6.885, "b": 4.233, "c": 7.392}, "sites": [["Tm", "4c", 0.0036, 0.25, 0.2018], ["Pt", "4c", 0.2986, 0.25, 0.9151], ["Si", "4c", 0.1876, 0.25, 0.5888]], "relaxed_in": "r²SCAN", "starting_structure": "a calculated one from the Materials Project"}, "values": {"mean_charges_e": {"Tm": 1.71, "Pt": -1.82, "Si": 0.11}, "mean_basin_volumes_Å3": {"Tm": 14.2, "Pt": 24.4, "Si": 15.2}}, "ground_state": {"method": "r²SCAN", "program": "our DFT code", "energy_above_hull_meV_per_atom": 6, "magnetic_order_without_4f_moments": "none"}, "notes_on_the_results": {"notes": ["The remaining notes are on the crystal's structure and ground state.", "The crystal lies 6 meV per atom above another structure of this formula, one built by analogy with a form of YPdSi, in space group Pmmn."]}, "run_times": {"this_property": ["Our DFT code, r²SCAN single point with Bader charges (12 atoms, 400 k-points): 50 s on 4 vCPUs (AMD EPYC)."]}}